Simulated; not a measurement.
{"formula": "Bi4Se3", "space_group": "R-3m", "property": "optical response and colour of a metal", "method": {"name": "r²SCAN+rVV10", "program": "dft", "known_error": "In our tests on 21 metals, its reflectance near 633 nm missed the measured one by 4 percentage points in the median, but by 19 to 28 in copper, TiN and AuAl₂, and in an earlier test by 38 in VN."}, "notes": ["The spectrum is that of independent particles, without local fields or spin–orbit coupling. The free electrons' damping isn't calculated, but taken as 0.1 eV. The transitions between bands are smeared by 0.1 eV, and their lifetimes, which would smooth peaks and dips, are left out.", "A reflectance is a flat surface's at normal incidence, and the colour is that of its mirror reflection in daylight. They and ε are means over polarisations. The film is free-standing and has that mean ε, and the sunlight is AM1.5G. The sphere is far smaller than the wavelength, and a value for a range is a mean over photon energy.", "Local fields would change ε most for light polarised perpendicular to its layers."], "caution": "Some of these results are doubtful; see the notes after them.", "structure": {"cell": {"a": 4.269, "c": 40.78}, "sites": [["Bi", "6c", 0, 0, 0.1456], ["Bi", "6c", 0, 0, 0.2879], ["Se", "3a", 0, 0, 0], ["Se", "6c", 0, 0, 0.4156]], "relaxed_in": "r²SCAN+rVV10", "starting_structure": "a measured one from the Crystallography Open Database"}, "values": {"unscreened_plasma_energy_of_free_electrons_eV": null, "polarisation_of_plasmon_and_onset": "none, as they are those of the mean ε", "lowest_plasmon_eV": null, "interband_onset_eV": null, "reflectance_percent": {"450 nm": 58, "550 nm": 52, "633 nm": 49, "650 nm": 49}, "permittivity_at_633_nm": {"ε1": 15, "ε2": 19}, "interband_ε2": {"0.5 eV": 30, "0.75 eV": 24, "1 eV": 22, "1.25 eV": 21, "1.5 eV": 20, "2 eV": 20, "3 eV": 27, "5 eV": 4.1}, "colour_CIELAB": {"L*": 78, "a*": -1, "b*": -6, "C*": 6}, "sunlight_absorbed_by_an_opaque_piece_percent": 48, "daylight_through_a_10_nm_film_percent": 17, "width_of_hyperbolic_range_eV": 0.0, "absorption_of_a_small_sphere_in_water_um2_per_um3": {"400 to 700 nm": 7.8, "700 to 1350 nm": 3.5}, "mean_interband_ε2_from_800_to_2500_nm": 23}, "ground_state": {"method": "r²SCAN+rVV10", "program": "dft", "energy_above_hull_meV_per_atom": 5, "magnetic_order": "none"}, "notes_on_the_results": {"notes": ["In this method it is a semimetal, whose few free carriers depend on how the Fermi level is smeared. Their plasma energy comes out about 0.8 eV (0.8 across c and 0.5 along c), which is too rough to count as a value, and the plasmon gets none either.", "Up to 8 eV, the mean ε₂ of the transitions between bands has a local peak of 29 at 2.7 eV. It is already over 1 at 0.3 eV, the lowest energy that is looked at, so no onset is given.", "At 633 nm, depending on the polarisation, it reflects 50% across c and 47% along c, a contrast of 4 points by the unrounded values.", "The absorption of a small sphere of it in water has no strong, clear peak between 0.5 and 5 eV, but rises to 108 μm² per μm³ by 5 eV. The sphere's plasmon needs ε₁ near −3.5 and a small ε₂.", "From 7.12 eV to 7.49 eV, ε₁ is negative for one polarisation and positive for another, and that is the widest of several such stretches. But to count as hyperbolic it has to be larger in size than ε₂ in both, and no such range is 0.05 eV wide. Within that stretch it comes nearest at 7.22 eV, where ε is −0.27 + 2.7i across c and 0.21 + 2.1i along c.", "The remaining notes are on the crystal's structure and ground state.", "The ground state's bands, in r²SCAN+rVV10, touch or overlap only slightly, and that functional can close a real gap."]}, "run_times": {"this_property": ["r²SCAN+rVV10 single point with independent-particle optics (7 atoms, 338 k-points, 59 empty bands): 33 min on 4 vCPUs (AMD EPYC)."]}}